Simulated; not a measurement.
{"formula": "In2O3", "space_group": "R-3c", "property": "large polarons", "method": {"name": "r²SCAN, by Fröhlich's model and Feynman's solution of it, from the band masses, the Born charges and the vibrations at Γ", "program": "dft", "known_error": "In our tests on six simple semiconductors and halides, the electrons' coupling lay within 20% of the value that follows from measurements in five (listed by Devreese, arXiv:cond-mat/0004497) and was half of it in CuCl (whose measured phonon we took from memory), and holes, edges of d or f bands and compounds of Pb, Bi or Po weren't tested."}, "notes": ["Spin–orbit coupling is left out. Where an edge is made of the levels of In, other than s levels, it can change that carrier's mass severalfold, and the other values change with the mass.", "Masses are in electron masses, at the polar phonons' energy from each band edge, and α is the Fröhlich coupling. The model leaves out short-range forces, which can trap a carrier whatever its α.", "Here k is in the reciprocal vectors of the cell that is given.", "The remaining notes are on the crystal's structure and ground state.", "The measured crystal that matches it was made under high pressure, and may be only metastable at normal pressure.", "A real form can lie above another if it is made at high pressure or temperature. DFT can also misrank two forms, as r²SCAN puts rutile above anatase, and hcp Co above bcc.", "The gap of an oxide of Zn, Cd, In or tetravalent Sn in r²SCAN is often half the real one."], "caution": "The crystal's structure or ground state is in some doubt; see the notes after the results.", "structure": {"cell": {"a": 5.508, "c": 14.559}, "sites": [["In", "12c", 0, 0, 0.1429], ["O", "18e", 0.2966, 0, 0.25]], "relaxed_in": "r²SCAN", "starting_structure": "a measured one from the Crystallography Open Database"}, "values": {"electron_frohlich_coupling": 0.879, "electron_polaron_binding_meV": 60, "electron_polaron_mass_m_e": 0.23, "hole_frohlich_coupling": null, "hole_polaron_binding_meV": null, "hole_polaron_mass_m_e": null, "mean_longitudinal_polar_phonon_meV": 68}, "ground_state": {"method": "r²SCAN", "program": "dft", "energy_above_hull_meV_per_atom": 21, "magnetic_order": "none"}, "notes_on_the_results": {"notes": ["ε∞ is 4.47 and ε₀ is 12.1, and 1/ε∞ − 1/ε₀, as a mean over directions, is 0.141. The longitudinal polar modes that screen most lie between 43 and 75 meV.", "Electrons, at Γ: the conductivity mass is 0.20, and α uses ⟨√m⟩² = 0.19. Summed over the polar modes, α is 0.88, and with a mean phonon of 68 meV the length √(ħ/2mω) is 17.1 Å. The polaron is bound by 60.0 meV, and its mass is 0.23.", "Holes, at a point near k = (0.29, 0.01, 0.36): the conductivity mass is 3.8, and α uses ⟨√m⟩² = 4.5. Summed over the polar modes, α is 4.21, and with a mean phonon of 68 meV the length √(ħ/2mω) is 3.5 Å. The polaron is bound by 304 meV, and its mass is 12. With the band's anisotropy, the coupling adds to the polaron's mass, to first order, as α = 4.75 would in a round band. By direction and band, the masses run from about 1.6 to 11 or more, so one mass stands for them only roughly. So heavy a carrier, with so short a length, may really be a small polaron, which this model doesn't describe. None of these numbers for the holes counts as a value, since in r²SCAN another valley at a point near k = (0.01, 0.49, 0.84), or a flat stretch of the band, lies within 0.05 eV of their edge, and the model leaves that out.", "Each band within 0.12 eV of an edge is calculated out to 0.4 Å⁻¹ from it, and interpolated smoothly between the calculated directions. The conductivity mass is from the carriers' mean squared speed in those bands, by Boltzmann's weights. Their kT is set to two fifths of the phonons' energy, so that a parabolic band's current would be carried at that energy.", "For the coupling and the range of masses, a band is taken as a parabola in each direction, which understates α and the polaron's mass where it flattens further out. Where it doesn't reach the phonons' energy, the parabola is fitted where it comes nearest to that, and is rough. In the coupling, a split-off band counts by its Boltzmann factor at 300 K, or is left out if it's over 0.04 eV away and flat in some direction. A polaron's mass is the conductivity mass times the factor that Feynman's whole solution gives for the ellipsoid that best fits its band.", "The remaining notes are on the crystal's structure and ground state.", "The crystal lies 21 meV per atom above another structure of this formula, a measured one (COD 2310009) in space group Ia-3."]}, "run_times": {"this_property": ["r²SCAN DFPT Γ-point phonons, permittivity and Born charges with their ground state (10 atoms, 5×5×5 k-mesh, 6×6×6 k-mesh for the field's response in a reduced basis): 3.7 min on 16 vCPUs (Intel Xeon).", "r²SCAN single point with band energies, 4 runs (10 atoms, 4×4×4 k-mesh): from 3 s (bands at 1 k-point) to 9 s (bands at 31 k-points) on 4 vCPUs (Intel Xeon), summing to 23 s.", "r²SCAN single point with band energies (10 atoms, 4×4×4 k-mesh, bands at 393 k-points): 7 s on 16 vCPUs (AMD EPYC).", "Together these used 62 vCPU-minutes."]}}